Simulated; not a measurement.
{"formula": "V2AlC", "space_group": "P6_3/mmc", "property": "the optical frequencies, with the atoms that move in each", "method": {"name": "lattice dynamics at Γ, starting from the crystal as relaxed in OFR2", "program": "VASP 6.6.1", "run_in": "OFR2", "as_run": ["VASP calculated the vibrations at Γ from displacements in OFR2, for the relaxed crystal."], "in_general": "The harmonic frequencies at the zone centre of the primitive cell are calculated in the ground state's own method and magnetic order, for a metal or an insulator. They leave out the longitudinal shift, anharmonicity and the rest of the zone, so they can't show that a crystal is stable. Against 15 or more crystals' measurements, r²SCAN's and HSE06's highest frequency was typically 2 or 3% off, more if soft. Our DFT code gives the force constants, or VASP the forces on displaced atoms, from which our own scripts take them. The scripts impose the crystal's symmetry and the acoustic sum rule, and find the modes."}, "notes": ["VASP calculated the vibrations at Γ from displacements in OFR2, for the relaxed crystal."], "structure": {"cell": {"a": 2.882, "c": 13.073}, "sites": [["V", "4f", "1/3", "2/3", 0.586], ["Al", "2c", "1/3", "2/3", 0.25], ["C", "2a", 0, 0, 0]], "relaxed_in": "OFR2", "starting_structure": "a calculated one from the Materials Project"}, "values": {"lowest_optical_vibration_at_Γ_in_cm⁻¹": 111, "highest_vibration_at_Γ_without_the_longitudinal_shift_in_cm⁻¹": 699}, "notes_on_the_results": {"notes": ["Optical vibrations at Γ in cm⁻¹, each with the element that has the largest share of its kinetic energy: 111 (×2, 90% V), 162 (×2, 86% Al), 168 (90% V), 199 (×2, 81% Al), 257 (×2, 100% V), 259 (×2, 86% V), 265 (63% Al), 360 (81% Al), 362 (100% V), 399 (63% V), 662 (90% C), 663 (90% C), 698 (×2, 90% C), 699 (×2, 90% C).", "Each element's frequency in cm⁻¹, if one of its atoms moved in every primitive cell, all in step, with the other atoms held, as a root mean square over sites and directions: V 271, Al 237 and C 652. That leaves out the forces between an atom and its own copies, the nearest 2.9 Å away, so an atom that moved alone could be far faster. The root mean square of all the frequencies at Γ, with the three acoustic ones as zero, is 396 cm⁻¹."]}, "run_times": {"this_calculation": ["VASP, OFR2 forces in one displaced cell for Γ phonons, 8 runs (8 atoms, 1,156 k-points): 2.9 to 10 min each on 16 vCPUs (AMD EPYC), summing to 53 min."]}}